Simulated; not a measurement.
{"series": "Binding of HO₂⁻, to give Cr(III) with n × peroxide, at a net charge of +3 − n", "what_changes": "the number of ligands, n", "about": "These values are gathered from the members' own records, and the series may have further members that aren't given here. A pair of members is compared in the methods that have both. The methods disagree on it if two put it in opposite orders, each by more than any stated margin, and it's otherwise too close to tell if one is within that margin. Signs are counted likewise. A percentage is null where the mean size is within the margin. Agreement between methods doesn't show that they're right.", "quantities": [{"quantity": "log₁₀ K of binding, with 12 outer waters", "methods_and_checks": ["Single points in def2-TZVPD and SMD water, with any CCSD(T) in a local approximation (DLPNO) and near its basis limit, on B3LYP-D4's structures and vibrations of the lowest forms that a learned potential proposed, at 25 °C. Any CCSD(T) has ωB97M-V's outer waters. All methods share their arrangements, which scatter by about 6 kJ/mol a solute, so small differences between members may be chance. Against 553 binding constants that were measured, or follow from measured constants, ωB97M-V's values with 12 outer waters were 2.5 powers of ten off on average (50% of their mean size), with a mean error of +1.8. The other methods' average misses were: PBE0-D3(BJ) 3.3, r²SCAN-D4 2.9, CCSD(T) 2.5 (on 131). Between like-charged cases that differ only in the ion or the ligand, the 2741 changes were off by 67% of their measured mean size, and 92% of the 1754 of a power of ten or more had the right sign. Within one oxidation state, the 2708 changes were off by 67% of their measured mean size, and 92% of the 1736 of a power of ten or more had the right sign. The check of ωB97M-V, whose marks were 2 powers of ten, 50% and 85%, was missed."], "members": [{"member": "n = 1", "note": "[Cr(H₂O)₆]³⁺ + HO₂⁻ ⇌ [Cr(HO₂)(H₂O)₅]²⁺ + H₂O.", "ωB97M-V": 8.4, "PBE0-D3(BJ)": 7.7, "r²SCAN-D4": 7.7}, {"member": "n = 2", "note": "[Cr(HO₂)(H₂O)₅]²⁺ + HO₂⁻ ⇌ [Cr(HO₂)₂(H₂O)₄]⁺ + H₂O.", "ωB97M-V": 6.7, "PBE0-D3(BJ)": 6.0, "r²SCAN-D4": 6.4}, {"member": "n = 3", "note": "[Cr(HO₂)₂(H₂O)₄]⁺ + HO₂⁻ ⇌ [Cr(HO₂)₃(H₂O)₃] + H₂O.", "ωB97M-V": 3.9, "PBE0-D3(BJ)": 3.8, "r²SCAN-D4": 3.9}], "agreement": {"margin": 0.5, "all methods": {"on_each_member's_sign": {"agree": 3, "disagree": 0}, "on_each_pair's_order": {"agree": 3, "disagree": 0}}, "PBE0-D3(BJ) against ωB97M-V": {"on_each_member's_sign": {"agree": 3, "disagree": 0}, "on_each_pair's_order": {"agree": 3, "disagree": 0}, "mean_difference": -0.5, "mean_absolute_difference_as_percent_of_the_mean_size": 7.9, "mean_absolute_difference_in_changes_between_members_as_percent_of_their_mean_size": 13.3}, "r²SCAN-D4 against ωB97M-V": {"on_each_member's_sign": {"agree": 3, "disagree": 0}, "on_each_pair's_order": {"agree": 3, "disagree": 0}, "mean_difference": -0.333, "mean_absolute_difference_as_percent_of_the_mean_size": 5.3, "mean_absolute_difference_in_changes_between_members_as_percent_of_their_mean_size": 15.6}}}, {"quantity": "log₁₀ K of binding, with no outer waters", "methods_and_checks": ["Single points in def2-TZVPD and SMD water, with any CCSD(T) in a local approximation (DLPNO) and near its basis limit, on B3LYP-D4's structures and vibrations of the lowest forms that a learned potential proposed, at 25 °C. Each species' form was chosen by ωB97M-V, allowing for outer waters, and so needn't be its lowest without them, or in another method. Against 553 binding constants that were measured, or follow from measured constants, ωB97M-V's values with no outer waters were 9.3 powers of ten off on average (185% of their mean size), with a mean error of +9.3. The other methods' average misses were: PBE0-D3(BJ) 10.0, r²SCAN-D4 10.1, LC-ωPBE-D3(BJ) 10.4, CCSD(T) 9.1 (on 188). Between like-charged cases that differ only in the ion or the ligand, the 2741 changes were off by 121% of their measured mean size, and 93% of the 1754 of a power of ten or more had the right sign. Within one oxidation state, the 2708 changes were off by 120% of their measured mean size, and 93% of the 1736 of a power of ten or more had the right sign. The check of ωB97M-V, whose marks were 2 powers of ten, 50% and 85%, was missed."], "members": [{"member": "n = 1", "note": "[Cr(H₂O)₆]³⁺ + HO₂⁻ ⇌ [Cr(HO₂)(H₂O)₅]²⁺ + H₂O.", "ωB97M-V": 22.7, "PBE0-D3(BJ)": 23.8, "r²SCAN-D4": 25.6, "LC-ωPBE-D3(BJ)": 22.8}, {"member": "n = 2", "note": "[Cr(HO₂)(H₂O)₅]²⁺ + HO₂⁻ ⇌ [Cr(HO₂)₂(H₂O)₄]⁺ + H₂O.", "ωB97M-V": 18.5, "PBE0-D3(BJ)": 19.1, "r²SCAN-D4": 20.7, "LC-ωPBE-D3(BJ)": 18.3}, {"member": "n = 3", "note": "[Cr(HO₂)₂(H₂O)₄]⁺ + HO₂⁻ ⇌ [Cr(HO₂)₃(H₂O)₃] + H₂O.", "ωB97M-V": 14.5, "PBE0-D3(BJ)": 15.1, "r²SCAN-D4": 16.7, "LC-ωPBE-D3(BJ)": 14.2}], "agreement": {"margin": 0.5, "all methods": {"on_each_member's_sign": {"agree": 3, "disagree": 0}, "on_each_pair's_order": {"agree": 3, "disagree": 0}}, "PBE0-D3(BJ) against ωB97M-V": {"on_each_member's_sign": {"agree": 3, "disagree": 0}, "on_each_pair's_order": {"agree": 3, "disagree": 0}, "mean_difference": 0.767, "mean_absolute_difference_as_percent_of_the_mean_size": 4.1, "mean_absolute_difference_in_changes_between_members_as_percent_of_their_mean_size": 6.1}, "r²SCAN-D4 against ωB97M-V": {"on_each_member's_sign": {"agree": 3, "disagree": 0}, "on_each_pair's_order": {"agree": 3, "disagree": 0}, "mean_difference": 2.43, "mean_absolute_difference_as_percent_of_the_mean_size": 13.1, "mean_absolute_difference_in_changes_between_members_as_percent_of_their_mean_size": 8.5}, "LC-ωPBE-D3(BJ) against ωB97M-V": {"on_each_member's_sign": {"agree": 3, "disagree": 0}, "on_each_pair's_order": {"agree": 3, "disagree": 0}, "mean_difference": -0.133, "mean_absolute_difference_as_percent_of_the_mean_size": 1.1, "mean_absolute_difference_in_changes_between_members_as_percent_of_their_mean_size": 4.9}}}, {"quantity": "the product's shortest bond from the centre to that ligand, in Å", "methods_and_checks": ["B3LYP-D4 in C-PCM water, with no outer waters. Each species' form was chosen by ωB97M-V, allowing for outer waters, and so needn't be its lowest without them, or in another method."], "members": [{"member": "n = 1", "note": "In [Cr(HO₂)(H₂O)₅]²⁺.", "B3LYP-D4": 1.883}, {"member": "n = 2", "note": "In [Cr(HO₂)₂(H₂O)₄]⁺.", "B3LYP-D4": 1.904}, {"member": "n = 3", "note": "In [Cr(HO₂)₃(H₂O)₃].", "B3LYP-D4": 1.927}]}]}